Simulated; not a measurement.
{"formula": "CuInSe2", "space_group": "I-42d", "property": "point defect", "of": {"defect": "interstitial Se"}, "method": {"name": "HSE06 supercell at one k-point, with the atoms relaxed from where r²SCAN left them after a search in PBEsol, and corrected for its size", "program": "VASP 6.6.1, with our DFT code for the band gap and the permittivities, our DFT code for the step to the valence-band top and the gap's change on relaxing, and pydefect 0.10.1 for the correction", "known_error": "This sort of defect wasn't checked systematically, but donors' levels deeper than 0.1 eV were 0.3 eV from measured ones on average, and anion vacancies' 0.5 eV; those tests had no relaxation in the hybrid and no host whose gap r²SCAN closes. Any check of this hybrid's levels against measurement, here or in the notes, used r²SCAN's step from the supercell's highest filled level to the valence-band top. None was repeated with the hybrid's own step, which is used here. That step is calculated in our DFT code, and is taken to be the same in VASP."}, "notes": ["Charges from +2 to −2 were calculated, in a supercell of 48 atoms whose images lie 10.9 Å apart. There, at one mean-value k-point, away from Γ, VASP relaxed 24 defect structures with PBEsol, and then, with r²SCAN, the best at each charge that the defect held. A relaxation stops, often at its first step in the second functional, once it is predicted to gain under 4 meV more in the first or 8 meV in the second, and that gain is counted. One that runs out of steps may have up to 50 meV left. The size correction (after Kumagai and Oba) uses a static permittivity of 14.3 to 14.7 by axis, from our DFT code's perturbation theory with r²SCAN. That functional gives this crystal next to no gap, so the permittivity is a rough one, from a coarse k-mesh that avoids the points of high symmetry.", "Each charge's spin was chosen in PBEsol, at a k-point that splits degenerate levels, so a higher one may be the true one. Only its likeliest places were calculated, so a lower one may have been missed. Only the nearest neighbours are listed, so longer bonds may be left out.", "The remaining notes are on the crystal's structure and ground state.", "r²SCAN puts Cu's and Ag's filled d levels too high, so such a compound's gap is typically 0.6 to 1.1 eV too narrow, and can close."], "caution": "Some of these results are doubtful; see the notes after them.", "structure": {"cell": {"a": 5.803, "c": 11.67}, "sites": [["Cu", "4a", 0, 0, 0], ["In", "4b", 0, 0, 0.5], ["Se", "8d", 0.2205, 0.25, 0.125]], "relaxed_in": "r²SCAN", "starting_structure": "a measured one from the Crystallography Open Database"}, "values": {"host_band_gap_eV": 0.85, "stable_charges": [1, 0], "transition_levels": [{"charges": "+1/0", "above_valence_band_eV": 0.06, "below_conduction_band_eV": 0.8}]}, "ground_state": {"method": "r²SCAN", "program": "our DFT code", "energy_above_hull_meV_per_atom": 0, "magnetic_order": "none"}, "notes_on_the_results": {"notes": ["VASP then relaxed the perfect cell and five of the defect's structures in HSE06, on the same lattice. The perfect cell's atoms moved by up to 0.03 Å, which gained 0.13 eV, and the defect's structures were given the same moves beforehand. The valence-band top is the perfect cell's highest level, moved by HSE06's own step from its k-point to the true top. The gap of 0.85 eV is HSE06's by our DFT code on r²SCAN's structure, plus the 0.10 eV by which relaxing widened it in the crystal's own cell. The step from the perfect cell's highest filled level to the valence-band top is 0.33 eV, by two HSE06 runs in our DFT code: the relaxed perfect supercell at its one k-point, and the crystal's own cell on a k-mesh, with its atoms given that part of the supercell's moves which keeps the crystal's symmetry. Having only one k-point shifts that level, usually downwards through the exact exchange, and counting the step from it cancels that error.", "With r²SCAN, VASP also ran the states that are stable or nearly so in a larger supercell, of 128 atoms whose images lie 16.4 Å apart, but at a charge of +2, a carrier that was held in the first cell didn't stay localised there. So they all keep the first cell's energies, of which that state's is less sure than usual.", "As the Fermi level rises through the gap, the defect's charge goes from +1 to 0. (+1/0) lies 0.06 eV above the valence-band top and 0.80 eV below the conduction-band bottom. No negative state was found to be stable in the gap.", "At a charge of 0, it has 1 Cu at 2.38 Å, 1 Se at 2.43 Å and 2 In at 2.66 to 2.91 Å, and one Se atom has moved 1.3 Å away from it. At a charge of +1, with one unpaired electron and 59% of the atoms' spin on two Se and one Cu, it has 1 Se at 2.31 Å, 1 Cu at 2.40 Å and 1 In at 2.65 Å, and one Se atom has moved 1.0 Å away from it.", "At a charge of +2 it can rearrange, but the best such structure that was found misses being stable by 0.24 eV where it comes nearest: it has 1 Se at 2.30 Å and 2 Cu at 2.40 to 2.51 Å, and one Se atom has moved 0.8 Å away from it.", "The defect's own relaxation in HSE06 gained 0.14 eV at +2, 0.14 eV at +1, 0.04 eV at 0, 0.03 eV at −1 and 0.03 eV at −2.", "The level (+1/0) lies so near the valence-band top that the charge +1 may not be stable."]}, "run_times": {"this_property": ["Our DFT code, r²SCAN single point (8 atoms, 75 k-points): 8 s on 4 vCPUs (AMD EPYC).", "Our DFT code, HSE06 single point with band energies, 2 runs (8 atoms, 75 k-points): 48 s (bands at 1 k-point) and 62 s (bands at 3 k-points) on 16 vCPUs (AMD EPYC).", "Our DFT code, HSE06 single point (8 atoms, 75 k-points): 34 s on 16 vCPUs (AMD EPYC).", "Our DFT code, r²SCAN single point with band energies (8 atoms, 5×5×5 k-mesh, bands at 4 k-points): 9 s on 4 vCPUs (AMD EPYC).", "Our DFT code, r²SCAN DFPT permittivity and Born charges with their ground state (8 atoms, 75 k-points): 13 min on 4 vCPUs (AMD EPYC).", "Our DFT code, r²SCAN DFPT Γ-point phonons with their ground state (8 atoms, 75 k-points): 11 min on 16 vCPUs (AMD EPYC).", "pydefect, finite-size charge corrections, 26 runs: 1 to 3 s each on 4 vCPUs, summing to 58 s.", "Our DFT code, HSE06 single point of the perfect supercell for the step to the valence-band top (48 atoms, 1 k-point): 32 s on 16 vCPUs (Intel Xeon).", "Our DFT code, HSE06 single point with band edges, on the relaxed atoms, for the step to the valence-band top (8 atoms, 125 k-points): 36 s on 16 vCPUs (Intel Xeon).", "Our DFT code, HSE06 single point with band edges for the step to the valence-band top (8 atoms, 125 k-points): 15 s on 16 vCPUs (Intel Xeon).", "Its runs, timed or not, include those on the perfect crystal, and the semilocal search for the defect's structures."]}}